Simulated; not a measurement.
{"material": "LaTe on AlN(000-1)", "family": "contacts to nitride semiconductors", "design": {"semiconductor": "AlN", "face": "(000-1)", "contact": "LaTe"}, "name": "LaTe on AlN(000-1)", "semiconductor": "AlN", "semiconductor_face": "(000-1)", "contact": "LaTe", "contact_structure": "relaxed from COD 4344351", "contact_space_group": "Fm-3m", "spin": "none, so any magnetic order is left out", "terminating_element": null, "segregated_element": null, "method": "Periodic cells of alternating semiconductor and contact, each with two interfaces and its own orientation of the contact, which takes the strain. The learned potential PET-MAD chose each cell's endings and arrangement. Our DFT code then relaxed all but the semiconductor's middle in r²SCAN (PAW, 480 eV). A barrier joins r²SCAN's Fermi level to the bulk's HSE06 band edges through the electrostatic potential in that middle, with spin–orbit coupling in the valence edge. It is the named face's, and the interface energy is the mean of that face's and the opposite one's. The interface energy is against the bulk semiconductor and the strained contact, whose strain energy is the learned potential's, at the chemical potentials given, which are in the middle of any range that is left free, and against the pure element for any added atoms. That with no reservoir has each cell at the potentials that favour it least, of those that the two crystals allow. A relaxation has settled once its forces are under 0.12 eV/Å and the next step promises under 0.03 eV, or once they are under 0.35 eV/Å and two steps have gained under 0.03 eV.", "check_against_measurements": {"summary": "This method failed its comparison with measurements on such contacts. Against published electron barriers of 13 contacts on GaN and AlN, it was 1.16 eV off (root mean square), though studies of n-type and p-type layers differ by more than that among themselves. Within one study, the difference between two contacts was 1.00 eV off, which is worse than the 0.42 eV of predicting none. AlGaN₂, BN, most compounds and interface energies are unchecked. That comparison came before the search was made to favour stoichiometric faces, and a rerun of most of its cases was still worse than predicting none. The calculated gaps of GaN and AlN are 3.15 and 5.61 eV, against a measured 3.43 (Liu et al., MRS Proceedings) and 6.02 (Physical Review B 82, 075208, 2010). So these values are this method's, and aren't known to be a real contact's.", "properties": {}}, "notes": ["on this polar face the barrier is rough, as the potential's slope in the semiconductor's middle is followed in a straight line to the face", "every interface is clean and at 0 K; the search lets the outer 3 to 4 Å of each crystal mix, which for a reactive metal can take up most or all of the contact, as that may be only 11 Å thick", "the search is short and can miss the lowest arrangement, and the barriers have no image lowering or band bending", "the k-mesh is shifted to leave out the zone's centre, so states at a band's very edge aren't sampled; a negative barrier means that the Fermi level lies in the band, and its size is rough", "VASP supplied the band edges' small steps from the k-mesh to the true extrema, and the spin–orbit shift", "in choosing the cells, any more or less N than a stoichiometric face has was priced at whichever end of the semiconductor's range of chemical potentials favours it least", "the search could add or remove outer atoms, so the element that meets the contact needn't be the one that usually ends this face"], "electron_barrier_eV": 2.8, "hole_barrier_eV": 2.81, "hse06_band_gap_eV": 5.61, "interface_energy_J_per_m2": 1.73, "interface_energy_with_no_reservoir_J_per_m2": 1.86, "values_are": "means over the cells", "cells_without_a_result": 0, "barrier_standard_error_eV": 0.19, "barrier_standard_error_is": "from the 0.27 eV by which such a contact's cells usually scatter", "chemical_potentials_against_the_elements_eV": {"Al": -1.63, "N": -1.63, "La": -1.84, "Te": -1.84}, "cells": [{"contact_face": "(111)", "contact_strains_percent": [1.4, 1.4], "area_angstrom2": 75.2, "formula": "Al81La16N81Te16", "electron_barrier_eV": 2.79, "hole_barrier_eV": 2.82, "interface_energy_J_per_m2": 1.74, "rough_electron_barrier_at_the_opposite_face_eV": 0.67, "k_mesh": [4, 4, 1], "largest_force_eV_per_angstrom": 0.124, "relaxation_settled": true, "thickest_mixed_layer_angstrom": 0.0, "contact_atoms": 32, "contact_atoms_over_3.6_angstrom_from_the_semiconductors": 24, "structure_from_the_learned_potential": {"lattice_angstrom": [[9.318, 0.0, 0.0], [4.659, 8.069, 0.0], [-0.781, -4.028, 37.862]], "species": ["La", "La", "La", "La", "Te", "Te", "Te", "Te", "Al", "Al", "Al", "Al", "Al", "Al", "Al", "Al", "N", "N", "N", "N", "N", "N", "Al", "N", "N", "N", "Al", "Al", "Al", "Al", "Al", "Al", "Al", "Al", "Al", "N", "N", "N", "N", "N", "N", "N", "N", "N", "Al", "Al", "Al", "Al", "Al", "Al", "Al", "Al", "Al", "N", "N", "N", "N", "N", "N", "N", "N", "N", "Al", "Al", "Al", "Al", "Al", "Al", "Al", "Al", "Al", "N", "N", "N", "N", "N", "N", "N", "N", "N", "Al", "Al", "Al", "Al", "Al", "Al", "Al", "Al", "Al", "N", "N", "N", "N", "N", "N", "N", "N", "N", "Al", "Al", "Al", "Al", "Al", "Al", "Al", "Al", "Al", "N", "N", "N", "N", "N", "N", "N", "N", "N", "Al", "Al", "Al", "Al", "Al", "Al", "Al", "Al", "Al", "N", "N", "N", "N", "N", "N", "N", "N", "N", "Al", "Al", "Al", "Al", "Al", "Al", "Al", "Al", "Al", "N", "N", "N", "N", "N", "N", "N", "N", "N", "Al", "Al", "Al", "Al", "Al", "Al", "Al", "Al", "Al", "N", "N", "N", "N", "N", "N", "N", "N", "N", "La", "La", "La", "La", "Te", "Te", "Te", "Te", "La", "La", "La", "La", "Te", "Te", "Te", "Te", "La", "La", "La", "La", "Te", "Te", "Te", "Te"], "cartesian_positions_angstrom": [[12.433, 5.379, -14.74], [7.749, 5.297, -14.686], [5.512, 1.392, -14.709], [10.014, 1.376, -14.684], [7.77, 8.075, -12.932], [5.347, 4.08, -12.615], [12.423, 7.956, -12.615], [10.19, 4.085, -12.619], [3.108, -0.0, -10.305], [12.426, 5.379, -9.703], [6.277, 0.015, -10.236], [6.197, 5.318, -10.235], [9.34, 5.318, -10.239], [4.707, 2.736, -10.236], [9.259, 0.014, -10.234], [10.829, 2.736, -10.238], [4.69, 0.913, -9.781], [7.769, 6.242, -9.781], [1.527, 0.914, -9.78], [10.835, 6.297, -9.684], [3.109, 3.542, -9.685], [4.699, 6.296, -9.683], [7.767, 2.69, -9.509], [9.341, 3.598, -9.524], [7.768, 0.874, -9.526], [6.194, 3.598, -9.524], [7.766, 6.275, -7.774], [4.661, 0.896, -7.774], [1.554, 0.896, -7.774], [10.81, 6.311, -7.703], [4.724, 6.312, -7.701], [3.108, 3.514, -7.703], [7.767, 0.825, -7.608], [9.382, 3.622, -7.608], [6.153, 3.621, -7.608], [3.108, -0.001, -7.25], [7.768, 2.689, -7.266], [3.109, 5.379, -7.348], [4.695, 8.071, -7.159], [10.839, 8.07, -7.16], [1.571, 2.659, -7.159], [6.234, 5.406, -7.159], [9.301, 5.407, -7.159], [4.646, 2.659, -7.159], [0.021, -0.001, -5.229], [10.882, 2.673, -5.229], [12.425, 5.379, -5.262], [7.766, 8.069, -5.273], [4.651, 2.672, -5.229], [6.224, 5.395, -5.228], [10.853, 8.069, -5.229], [7.766, 2.689, -5.245], [9.309, 5.395, -5.229], [7.766, 0.897, -4.732], [9.317, 3.584, -4.732], [10.88, 6.27, -4.722], [1.565, 0.889, -4.697], [3.107, 3.596, -4.722], [4.651, 6.27, -4.722], [4.648, 0.889, -4.698], [6.214, 3.585, -4.732], [7.766, 6.289, -4.697], [7.765, 0.897, -2.781], [9.318, 3.586, -2.781], [10.871, 6.276, -2.781], [1.553, 0.897, -2.781], [3.106, 3.586, -2.781], [4.659, 6.276, -2.781], [4.659, 0.897, -2.781], [6.212, 3.586, -2.781], [7.765, 6.276, -2.781], [0.0, 0.0, -2.193], [10.871, 2.69, -2.193], [12.424, 5.38, -2.193], [7.765, 8.069, -2.193], [4.659, 2.69, -2.193], [6.212, 5.38, -2.193], [10.871, 8.069, -2.193], [7.765, 2.69, -2.193], [9.318, 5.38, -2.193], [0.0, 0.0, -0.294], [10.871, 2.69, -0.294], [12.424, 5.38, -0.294], [7.765, 8.069, -0.294], [4.659, 2.69, -0.294], [6.212, 5.38, -0.294], [10.871, 8.069, -0.294], [7.765, 2.69, -0.294], [9.318, 5.38, -0.294], [7.765, 0.897, 0.294], [9.318, 3.586, 0.294], [10.871, 6.276, 0.294], [1.553, 0.897, 0.294], [3.106, 3.586, 0.294], [4.659, 6.276, 0.294], [4.659, 0.897, 0.294], [6.212, 3.586, 0.294], [7.765, 6.276, 0.294], [7.765, 0.897, 2.193], [9.318, 3.586, 2.193], [10.871, 6.276, 2.193], [1.553, 0.897, 2.193], [3.106, 3.586, 2.193], [4.659, 6.276, 2.193], [4.659, 0.897, 2.193], [6.212, 3.586, 2.193], [7.765, 6.276, 2.193], [0.0, 0.0, 2.781], [10.871, 2.69, 2.781], [12.424, 5.38, 2.781], [7.765, 8.069, 2.781], [4.659, 2.69, 2.781], [6.212, 5.38, 2.781], [10.871, 8.069, 2.781], [7.765, 2.69, 2.781], [9.318, 5.38, 2.781], [0.001, 0.0, 4.689], [10.876, 2.683, 4.674], [12.433, 5.379, 4.674], [7.762, 8.077, 4.674], [4.66, 2.69, 4.674], [6.204, 5.379, 4.674], [10.876, 8.077, 4.674], [7.761, 2.683, 4.674], [9.319, 5.38, 4.67], [7.766, 0.896, 5.305], [9.318, 3.575, 5.252], [10.881, 6.282, 5.252], [1.552, 0.896, 5.306], [3.109, 3.584, 5.287], [4.659, 6.277, 5.305], [4.659, 0.9, 5.287], [6.209, 3.584, 5.287], [7.755, 6.282, 5.253], [9.317, 3.564, 7.118], [10.89, 6.288, 7.118], [7.745, 6.288, 7.119], [3.113, 3.583, 7.172], [6.205, 3.583, 7.172], [4.659, 0.905, 7.172], [1.549, 0.894, 7.207], [7.77, 0.894, 7.206], [4.659, 6.282, 7.207], [9.318, 5.379, 7.632], [10.871, 2.707, 7.789], [12.409, 5.372, 7.79], [10.857, 8.061, 7.79], [7.78, 8.061, 7.792], [7.765, 2.706, 7.79], [6.226, 5.372, 7.792], [9.318, 0.0, 7.836], [4.66, 2.69, 7.833], [9.319, 5.374, 9.434], [10.85, 2.754, 9.664], [7.789, 2.754, 9.665], [12.361, 5.367, 9.664], [6.276, 5.367, 9.667], [10.83, 8.021, 9.664], [7.809, 8.023, 9.667], [4.66, 2.691, 9.728], [9.318, 0.002, 9.758], [1.597, 0.923, 10.286], [7.72, 0.923, 10.285], [4.658, 6.227, 10.287], [9.319, 3.673, 10.301], [10.796, 6.234, 10.302], [7.841, 6.234, 10.304], [3.121, 3.579, 10.453], [6.197, 3.577, 10.451], [4.661, 0.913, 10.454], [9.318, 5.423, 12.161], [2.642, 1.54, 12.24], [6.662, 1.542, 12.234], [4.65, 5.017, 12.243], [9.313, 0.006, 13.914], [11.572, 4.078, 14.261], [7.054, 4.089, 14.244], [9.313, 8.022, 14.28], [11.779, 6.793, 16.098], [9.276, 2.57, 16.11], [6.848, 6.77, 16.108], [4.69, 2.755, 16.135], [4.641, 5.377, 17.92], [2.36, 1.376, 17.811], [9.326, 5.4, 17.725], [6.948, 1.346, 17.891], [4.588, -0.043, 19.647], [7.062, 4.072, 19.633], [9.373, 0.064, 19.637], [11.561, 4.012, 19.647], [11.658, 6.741, 21.392], [9.28, 2.702, 21.532], [6.965, 6.696, 21.517], [4.685, 2.717, 21.459]]}, "structure_relaxed_in_r2scan": {"lattice_angstrom": [[9.318, 0.0, 0.0], [4.659, 8.069, 0.0], [-0.812, -4.057, 37.848]], "species": ["La", "La", "La", "La", "Te", "Te", "Te", "Te", "Al", "Al", "Al", "Al", "Al", "Al", "Al", "Al", "N", "N", "N", "N", "N", "N", "Al", "N", "N", "N", "Al", "Al", "Al", "Al", "Al", "Al", "Al", "Al", "Al", "N", "N", "N", "N", "N", "N", "N", "N", "N", "Al", "Al", "Al", "Al", "Al", "Al", "Al", "Al", "Al", "N", "N", "N", "N", "N", "N", "N", "N", "N", "Al", "Al", "Al", "Al", "Al", "Al", "Al", "Al", "Al", "N", "N", "N", "N", "N", "N", "N", "N", "N", "Al", "Al", "Al", "Al", "Al", "Al", "Al", "Al", "Al", "N", "N", "N", "N", "N", "N", "N", "N", "N", "Al", "Al", "Al", "Al", "Al", "Al", "Al", "Al", "Al", "N", "N", "N", "N", "N", "N", "N", "N", "N", "Al", "Al", "Al", "Al", "Al", "Al", "Al", "Al", "Al", "N", "N", "N", "N", "N", "N", "N", "N", "N", "Al", "Al", "Al", "Al", "Al", "Al", "Al", "Al", "Al", "N", "N", "N", "N", "N", "N", "N", "N", "N", "Al", "Al", "Al", "Al", "Al", "Al", "Al", "Al", "Al", "N", "N", "N", "N", "N", "N", "N", "N", "N", "La", "La", "La", "La", "Te", "Te", "Te", "Te", "La", "La", "La", "La", "Te", "Te", "Te", "Te", "La", "La", "La", "La", "Te", "Te", "Te", "Te"], "cartesian_positions_angstrom": [[12.428, 5.381, -14.318], [7.787, 5.263, -14.587], [5.54, 1.406, -14.609], [10.004, 1.423, -14.589], [7.764, 8.07, -12.877], [5.478, 4.011, -12.556], [12.424, 8.119, -12.556], [10.081, 4.025, -12.553], [3.105, -0.001, -10.297], [12.424, 5.38, -10.604], [6.282, 0.016, -10.216], [6.191, 5.311, -10.217], [9.34, 5.312, -10.216], [4.708, 2.743, -10.216], [9.248, 0.016, -10.216], [10.823, 2.743, -10.216], [4.684, 0.911, -9.742], [7.765, 6.246, -9.741], [1.527, 0.912, -9.741], [10.87, 6.277, -9.739], [3.107, 3.585, -9.738], [4.661, 6.277, -9.74], [7.764, 2.689, -10.13], [9.296, 3.574, -9.516], [7.765, 0.92, -9.514], [6.232, 3.575, -9.514], [7.765, 6.268, -7.784], [4.666, 0.901, -7.784], [1.545, 0.901, -7.784], [10.882, 6.27, -7.804], [4.647, 6.269, -7.805], [3.107, 3.6, -7.804], [7.765, 0.906, -7.655], [9.308, 3.581, -7.656], [6.22, 3.581, -7.654], [3.106, 0.0, -7.229], [7.764, 2.69, -7.08], [3.106, 5.38, -7.199], [4.673, 8.056, -7.176], [10.856, 8.056, -7.176], [1.572, 2.684, -7.177], [6.208, 5.398, -7.177], [9.322, 5.398, -7.177], [4.64, 2.683, -7.176], [0.008, -0.008, -5.265], [10.883, 2.686, -5.266], [12.425, 5.38, -5.281], [7.766, 8.07, -5.291], [4.646, 2.687, -5.265], [6.209, 5.391, -5.265], [10.862, 8.06, -5.265], [7.766, 2.691, -5.212], [9.32, 5.392, -5.266], [7.764, 0.885, -4.687], [9.33, 3.593, -4.687], [10.874, 6.273, -4.688], [1.558, 0.892, -4.694], [3.105, 3.591, -4.688], [4.657, 6.275, -4.688], [4.654, 0.894, -4.694], [6.202, 3.592, -4.687], [7.764, 6.283, -4.694], [7.765, 0.897, -2.781], [9.318, 3.586, -2.781], [10.871, 6.276, -2.781], [1.553, 0.897, -2.781], [3.106, 3.586, -2.781], [4.659, 6.276, -2.781], [4.659, 0.897, -2.781], [6.212, 3.586, -2.781], [7.765, 6.276, -2.781], [0.0, 0.0, -2.193], [10.871, 2.69, -2.193], [12.424, 5.38, -2.193], [7.765, 8.069, -2.193], [4.659, 2.69, -2.193], [6.212, 5.38, -2.193], [10.871, 8.069, -2.193], [7.765, 2.69, -2.193], [9.318, 5.38, -2.193], [0.0, 0.0, -0.294], [10.871, 2.69, -0.294], [12.424, 5.38, -0.294], [7.765, 8.069, -0.294], [4.659, 2.69, -0.294], [6.212, 5.38, -0.294], [10.871, 8.069, -0.294], [7.765, 2.69, -0.294], [9.318, 5.38, -0.294], [7.765, 0.897, 0.294], [9.318, 3.586, 0.294], [10.871, 6.276, 0.294], [1.553, 0.897, 0.294], [3.106, 3.586, 0.294], [4.659, 6.276, 0.294], [4.659, 0.897, 0.294], [6.212, 3.586, 0.294], [7.765, 6.276, 0.294], [7.765, 0.897, 2.193], [9.318, 3.586, 2.193], [10.871, 6.276, 2.193], [1.553, 0.897, 2.193], [3.106, 3.586, 2.193], [4.659, 6.276, 2.193], [4.659, 0.897, 2.193], [6.212, 3.586, 2.193], [7.765, 6.276, 2.193], [0.0, 0.0, 2.781], [10.871, 2.69, 2.781], [12.424, 5.38, 2.781], [7.765, 8.069, 2.781], [4.659, 2.69, 2.781], [6.212, 5.38, 2.781], [10.871, 8.069, 2.781], [7.765, 2.69, 2.781], [9.318, 5.38, 2.781], [0.0, -0.001, 4.702], [10.875, 2.683, 4.688], [12.431, 5.38, 4.688], [7.759, 8.077, 4.688], [4.659, 2.689, 4.685], [6.204, 5.381, 4.688], [10.876, 8.077, 4.688], [7.76, 2.682, 4.688], [9.318, 5.379, 4.689], [7.767, 0.896, 5.288], [9.318, 3.574, 5.24], [10.88, 6.282, 5.241], [1.551, 0.897, 5.288], [3.11, 3.585, 5.267], [4.658, 6.277, 5.288], [4.658, 0.899, 5.266], [6.208, 3.586, 5.266], [7.756, 6.282, 5.24], [9.317, 3.566, 7.132], [10.89, 6.287, 7.134], [7.746, 6.286, 7.132], [3.113, 3.582, 7.176], [6.206, 3.582, 7.176], [4.66, 0.906, 7.175], [1.548, 0.893, 7.216], [7.768, 0.894, 7.217], [4.659, 6.282, 7.217], [9.318, 5.38, 7.602], [10.872, 2.704, 7.75], [12.414, 5.369, 7.753], [10.856, 8.064, 7.754], [7.78, 8.063, 7.75], [7.763, 2.704, 7.754], [6.222, 5.369, 7.753], [9.317, 0.001, 7.806], [4.659, 2.691, 7.79], [9.319, 5.381, 9.43], [10.851, 2.746, 9.658], [7.784, 2.748, 9.664], [12.365, 5.367, 9.664], [6.271, 5.367, 9.663], [10.83, 8.025, 9.664], [7.804, 8.024, 9.658], [4.66, 2.691, 9.724], [9.317, -0.0, 9.776], [1.598, 0.922, 10.236], [7.721, 0.923, 10.238], [4.66, 6.225, 10.238], [9.32, 3.667, 10.221], [10.802, 6.236, 10.22], [7.836, 6.238, 10.221], [3.113, 3.579, 10.375], [6.203, 3.581, 10.372], [4.656, 0.907, 10.375], [9.308, 5.372, 12.187], [2.66, 1.534, 12.256], [6.691, 1.52, 12.282], [4.663, 5.033, 12.282], [9.34, 0.009, 13.936], [11.578, 4.079, 14.237], [7.064, 4.078, 14.21], [9.324, 7.984, 14.236], [11.737, 6.776, 16.041], [9.288, 2.621, 16.01], [6.918, 6.732, 16.014], [4.691, 2.706, 15.96], [4.655, 5.353, 17.891], [2.337, 1.35, 17.87], [9.31, 5.372, 17.802], [6.965, 1.353, 17.893], [4.649, -0.044, 19.726], [7.001, 4.044, 19.728], [9.301, -0.015, 19.747], [11.609, 4.048, 19.728], [11.629, 6.715, 21.437], [9.32, 2.661, 21.573], [6.967, 6.739, 21.574], [4.621, 2.665, 21.56]]}}, {"contact_face": "(111)", "contact_strains_percent": [3.3, 3.3], "area_angstrom2": 58.5, "formula": "Al63La12N63Te13", "electron_barrier_eV": 2.82, "hole_barrier_eV": 2.79, "interface_energy_J_per_m2": 1.72, "rough_electron_barrier_at_the_opposite_face_eV": 0.79, "k_mesh": [4, 4, 1], "largest_force_eV_per_angstrom": 0.086, "relaxation_settled": true, "thickest_mixed_layer_angstrom": 0.0, "contact_atoms": 25, "contact_atoms_over_3.6_angstrom_from_the_semiconductors": 18, "structure_from_the_learned_potential": {"lattice_angstrom": [[6.212, 5.38, 0.0], [-7.765, 2.69, 0.0], [-3.168, 1.543, 37.799]], "species": ["La", "La", "La", "Te", "Te", "Te", "Te", "Al", "Al", "Al", "Al", "Al", "Al", "Al", "N", "N", "N", "N", "N", "N", "N", "Al", "Al", "Al", "Al", "Al", "Al", "Al", "N", "N", "N", "N", "N", "N", "N", "Al", "Al", "Al", "Al", "Al", "Al", "Al", "N", "N", "N", "N", "N", "N", "N", "Al", "Al", "Al", "Al", "Al", "Al", "Al", "N", "N", "N", "N", "N", "N", "N", "Al", "Al", "Al", "Al", "Al", "Al", "Al", "N", "N", "N", "N", "N", "N", "N", "Al", "Al", "Al", "Al", "Al", "Al", "Al", "N", "N", "N", "N", "N", "N", "N", "Al", "Al", "Al", "Al", "Al", "Al", "Al", "N", "N", "N", "N", "N", "N", "N", "Al", "Al", "Al", "Al", "Al", "Al", "Al", "N", "N", "N", "N", "N", "N", "N", "Al", "Al", "Al", "Al", "Al", "Al", "Al", "N", "N", "N", "N", "N", "N", "N", "La", "La", "La", "Te", "Te", "Te", "La", "La", "La", "Te", "Te", "Te", "La", "La", "La", "Te", "Te", "Te"], "cartesian_positions_angstrom": [[-1.314, 7.546, -14.756], [-2.337, 2.8, -14.613], [1.857, 3.529, -14.676], [3.602, 5.304, -12.929], [-0.295, 5.32, -12.948], [-4.209, 4.063, -12.533], [0.064, 1.882, -12.418], [-0.024, 5.388, -10.269], [3.125, 5.371, -10.251], [-3.146, 5.325, -10.228], [1.518, 2.664, -10.18], [-0.002, 0.05, -10.164], [-4.63, 2.731, -10.181], [-1.499, 2.669, -10.085], [1.554, 6.287, -9.776], [-1.596, 6.294, -9.77], [3.082, 3.574, -9.718], [0.015, 3.629, -9.62], [-1.568, 0.881, -9.619], [-6.196, 3.57, -9.612], [-3.051, 3.561, -9.606], [1.551, 6.278, -7.758], [-1.563, 6.278, -7.751], [3.1, 3.585, -7.735], [0.012, 3.604, -7.687], [-6.206, 3.58, -7.682], [-1.562, 0.886, -7.681], [-3.09, 3.581, -7.679], [-0.005, 5.404, -7.203], [-3.108, 5.387, -7.201], [3.088, 5.373, -7.195], [-4.648, 2.676, -7.186], [-1.555, 8.057, -7.188], [1.56, 2.689, -7.181], [-1.535, 2.685, -7.171], [-4.655, 2.682, -5.248], [-3.105, 5.385, -5.254], [-1.546, 2.689, -5.24], [-0.0, 5.389, -5.257], [-0.0, -0.007, -5.249], [1.558, 2.691, -5.246], [3.097, 5.376, -5.253], [-6.212, 3.583, -4.708], [3.108, 3.586, -4.701], [-3.105, 3.588, -4.708], [-1.554, 6.274, -4.7], [-1.556, 0.891, -4.707], [0.004, 3.592, -4.706], [1.552, 6.274, -4.698], [-6.212, 3.586, -2.781], [3.106, 3.586, -2.781], [-3.106, 3.586, -2.781], [-1.553, 6.276, -2.781], [-1.553, 0.897, -2.781], [0.0, 3.586, -2.781], [1.553, 6.276, -2.781], [-4.659, 2.69, -2.193], [-3.106, 5.38, -2.193], [-1.553, 2.69, -2.193], [0.0, 5.38, -2.193], [0.0, 0.0, -2.193], [1.553, 2.69, -2.193], [3.106, 5.38, -2.193], [-4.659, 2.69, -0.294], [-3.106, 5.38, -0.294], [-1.553, 2.69, -0.294], [0.0, 5.38, -0.294], [0.0, 0.0, -0.294], [1.553, 2.69, -0.294], [3.106, 5.38, -0.294], [-6.212, 3.586, 0.294], [3.106, 3.586, 0.294], [-3.106, 3.586, 0.294], [-1.553, 6.276, 0.294], [-1.553, 0.897, 0.294], [0.0, 3.586, 0.294], [1.553, 6.276, 0.294], [-6.212, 3.586, 2.193], [3.106, 3.586, 2.193], [-3.106, 3.586, 2.193], [-1.553, 6.276, 2.193], [-1.553, 0.897, 2.193], [0.0, 3.586, 2.193], [1.553, 6.276, 2.193], [-4.659, 2.69, 2.781], [-3.106, 5.38, 2.781], [-1.553, 2.69, 2.781], [0.0, 5.38, 2.781], [0.0, 0.0, 2.781], [1.553, 2.69, 2.781], [3.106, 5.38, 2.781], [-4.658, 2.695, 4.672], [-3.099, 5.376, 4.671], [-1.556, 2.688, 4.671], [-0.003, 5.386, 4.676], [0.002, -0.001, 4.681], [1.549, 2.683, 4.676], [3.112, 5.382, 4.676], [-6.21, 3.578, 5.294], [3.11, 3.578, 5.257], [-3.105, 3.585, 5.291], [-1.558, 6.277, 5.297], [-1.546, 0.902, 5.29], [-0.009, 3.589, 5.266], [1.556, 6.284, 5.268], [3.109, 3.565, 7.126], [-0.023, 3.598, 7.14], [1.566, 6.294, 7.145], [-1.535, 0.902, 7.182], [-3.105, 3.585, 7.18], [-6.214, 3.57, 7.191], [-1.561, 6.285, 7.195], [3.109, 5.356, 7.712], [1.532, 2.702, 7.72], [0.021, 5.39, 7.75], [-3.119, 5.369, 7.814], [-1.553, 8.068, 7.824], [-1.558, 2.7, 7.821], [-4.641, 2.693, 7.825], [3.099, 5.286, 9.547], [1.479, 2.75, 9.556], [0.092, 5.42, 9.603], [-3.149, 5.381, 9.7], [-1.549, 2.688, 9.713], [-4.629, 2.691, 9.725], [-1.556, 8.061, 9.746], [-6.206, 3.639, 10.276], [-1.522, 6.235, 10.291], [-1.608, 0.863, 10.288], [1.646, 6.266, 10.31], [3.036, 3.544, 10.325], [-0.021, 3.643, 10.345], [-3.083, 3.602, 10.541], [-1.29, 4.893, 12.158], [3.268, 6.363, 12.199], [2.192, 1.968, 12.238], [0.749, 7.149, 14.09], [4.122, 3.678, 14.171], [-0.554, 2.472, 14.168], [-3.255, 3.524, 15.938], [6.14, 5.311, 16.133], [1.414, 4.46, 16.04], [3.457, 6.28, 17.708], [-1.2, 5.228, 17.729], [2.04, 1.776, 17.739], [4.058, 3.657, 19.457], [-0.573, 2.544, 19.446], [0.803, 7.078, 19.437], [-3.239, 3.53, 21.084], [6.103, 5.357, 21.469], [1.421, 4.375, 21.376]]}, "structure_relaxed_in_r2scan": {"lattice_angstrom": [[6.212, 5.38, 0.0], [-7.765, 2.69, 0.0], [-3.042, 1.663, 37.802]], "species": ["La", "La", "La", "Te", "Te", "Te", "Te", "Al", "Al", "Al", "Al", "Al", "Al", "Al", "N", "N", "N", "N", "N", "N", "N", "Al", "Al", "Al", "Al", "Al", "Al", "Al", "N", "N", "N", "N", "N", "N", "N", "Al", "Al", "Al", "Al", "Al", "Al", "Al", "N", "N", "N", "N", "N", "N", "N", "Al", "Al", "Al", "Al", "Al", "Al", "Al", "N", "N", "N", "N", "N", "N", "N", "Al", "Al", "Al", "Al", "Al", "Al", "Al", "N", "N", "N", "N", "N", "N", "N", "Al", "Al", "Al", "Al", "Al", "Al", "Al", "N", "N", "N", "N", "N", "N", "N", "Al", "Al", "Al", "Al", "Al", "Al", "Al", "N", "N", "N", "N", "N", "N", "N", "Al", "Al", "Al", "Al", "Al", "Al", "Al", "N", "N", "N", "N", "N", "N", "N", "Al", "Al", "Al", "Al", "Al", "Al", "Al", "N", "N", "N", "N", "N", "N", "N", "La", "La", "La", "Te", "Te", "Te", "La", "La", "La", "Te", "Te", "Te", "La", "La", "La", "Te", "Te", "Te"], "cartesian_positions_angstrom": [[-1.448, 7.506, -14.78], [-2.495, 2.701, -14.683], [1.781, 3.492, -14.686], [3.515, 5.273, -12.874], [-0.376, 5.307, -12.887], [-4.224, 4.118, -12.496], [0.013, 1.839, -12.403], [-0.029, 5.384, -10.297], [3.12, 5.367, -10.268], [-3.147, 5.33, -10.306], [1.524, 2.651, -10.241], [-0.009, 0.052, -10.228], [-4.629, 2.741, -10.231], [-1.494, 2.666, -10.184], [1.549, 6.293, -9.745], [-1.599, 6.299, -9.74], [3.078, 3.569, -9.69], [0.02, 3.618, -9.622], [-1.571, 0.885, -9.609], [-6.202, 3.561, -9.603], [-3.036, 3.561, -9.614], [1.549, 6.281, -7.791], [-1.57, 6.282, -7.79], [3.098, 3.578, -7.769], [0.009, 3.598, -7.728], [-6.208, 3.578, -7.715], [-1.561, 0.891, -7.717], [-3.083, 3.58, -7.724], [-0.009, 5.401, -7.192], [-3.108, 5.383, -7.182], [3.087, 5.372, -7.181], [-4.646, 2.681, -7.17], [-1.558, 8.059, -7.165], [1.556, 2.688, -7.161], [-1.535, 2.686, -7.146], [-4.655, 2.684, -5.264], [-3.106, 5.383, -5.269], [-1.547, 2.689, -5.251], [-0.002, 5.389, -5.274], [-0.002, -0.007, -5.261], [1.556, 2.691, -5.259], [3.097, 5.376, -5.269], [-6.211, 3.584, -4.691], [3.108, 3.586, -4.687], [-3.105, 3.588, -4.689], [-1.554, 6.273, -4.686], [-1.557, 0.892, -4.689], [0.004, 3.594, -4.689], [1.551, 6.274, -4.686], [-6.212, 3.586, -2.781], [3.106, 3.586, -2.781], [-3.106, 3.586, -2.781], [-1.553, 6.276, -2.781], [-1.553, 0.897, -2.781], [0.0, 3.586, -2.781], [1.553, 6.276, -2.781], [-4.659, 2.69, -2.193], [-3.106, 5.38, -2.193], [-1.553, 2.69, -2.193], [0.0, 5.38, -2.193], [0.0, 0.0, -2.193], [1.553, 2.69, -2.193], [3.106, 5.38, -2.193], [-4.659, 2.69, -0.294], [-3.106, 5.38, -0.294], [-1.553, 2.69, -0.294], [0.0, 5.38, -0.294], [0.0, 0.0, -0.294], [1.553, 2.69, -0.294], [3.106, 5.38, -0.294], [-6.212, 3.586, 0.294], [3.106, 3.586, 0.294], [-3.106, 3.586, 0.294], [-1.553, 6.276, 0.294], [-1.553, 0.897, 0.294], [0.0, 3.586, 0.294], [1.553, 6.276, 0.294], [-6.212, 3.586, 2.193], [3.106, 3.586, 2.193], [-3.106, 3.586, 2.193], [-1.553, 6.276, 2.193], [-1.553, 0.897, 2.193], [0.0, 3.586, 2.193], [1.553, 6.276, 2.193], [-4.659, 2.69, 2.781], [-3.106, 5.38, 2.781], [-1.553, 2.69, 2.781], [0.0, 5.38, 2.781], [0.0, 0.0, 2.781], [1.553, 2.69, 2.781], [3.106, 5.38, 2.781], [-4.66, 2.694, 4.685], [-3.101, 5.378, 4.685], [-1.556, 2.688, 4.684], [-0.003, 5.386, 4.69], [0.001, -0.001, 4.694], [1.548, 2.684, 4.691], [3.112, 5.38, 4.692], [-6.211, 3.58, 5.277], [3.108, 3.578, 5.249], [-3.105, 3.586, 5.268], [-1.558, 6.278, 5.279], [-1.547, 0.901, 5.274], [-0.008, 3.59, 5.254], [1.557, 6.282, 5.256], [3.108, 3.565, 7.144], [-0.021, 3.597, 7.153], [1.566, 6.291, 7.156], [-1.536, 0.899, 7.192], [-3.105, 3.586, 7.175], [-6.218, 3.572, 7.197], [-1.56, 6.286, 7.201], [3.111, 5.359, 7.692], [1.532, 2.698, 7.698], [0.016, 5.392, 7.718], [-3.113, 5.367, 7.77], [-1.553, 8.068, 7.797], [-1.561, 2.698, 7.774], [-4.645, 2.696, 7.775], [3.099, 5.288, 9.559], [1.482, 2.749, 9.568], [0.084, 5.415, 9.602], [-3.141, 5.373, 9.688], [-1.55, 2.699, 9.698], [-4.633, 2.689, 9.7], [-1.559, 8.062, 9.76], [-6.203, 3.638, 10.232], [-1.525, 6.234, 10.242], [-1.608, 0.874, 10.241], [1.636, 6.27, 10.246], [3.049, 3.538, 10.253], [-0.023, 3.645, 10.271], [-3.093, 3.594, 10.432], [-1.256, 4.946, 12.212], [3.279, 6.444, 12.217], [2.245, 1.905, 12.261], [0.735, 7.125, 14.08], [4.124, 3.704, 14.141], [-0.538, 2.484, 14.135], [-3.226, 3.487, 15.866], [6.122, 5.342, 16.054], [1.432, 4.478, 15.913], [3.478, 6.254, 17.718], [-1.172, 5.277, 17.733], [2.003, 1.802, 17.724], [4.037, 3.636, 19.533], [-0.635, 2.59, 19.536], [0.893, 7.116, 19.499], [-3.233, 3.588, 21.111], [6.113, 5.358, 21.446], [1.428, 4.412, 21.36]]}}], "notes_on_the_results": {"notes": ["the search could add or remove atoms at the chemical potentials given, as if from a reservoir, and the interface energy includes what that gained; had the two crystals been their only source, with pure elements left over, the same cells would give 1.86 J/m², or less if those elements reacted in turn"]}, "run_times": ["structure search with the learned potential PET-MAD, 2 runs (151 to 194 atoms): 508 to 1,130 s each on 16 vCPUs (AMD EPYC, Intel Xeon).", "r²SCAN relaxation in our DFT code, 2 runs (151 to 194 atoms): 337 to 455 s each on 16 vCPUs (AMD EPYC, Intel Xeon).", "r²SCAN single point in our DFT code (194 atoms): 662 s on 16 vCPUs (AMD EPYC).", "r²SCAN single point in our DFT code (151 atoms): 214 s on 16 vCPUs (Intel Xeon)."]}